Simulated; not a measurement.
{"material": "amorphous In₂O₃ on monolayer WSe₂", "family": "amorphous insulators on monolayer channels", "design": {"channel": "WSe2", "host": "In", "guest": null, "share": 0.2, "nitrogen": 0}, "what": "one periodic stack of amorphous In₂O₃ and monolayer WSe₂, with two interfaces", "formula": "In56W12H8O88Se24", "method": "A stack is periodic, with one perfect trigonal prismatic sheet of 12 formula units between the two faces of a film of the insulator. The film was melted and quenched alone by the learned potential PET-MAD, with every mass set to 25 u, and four hydrogens on each face, which extra anions balance (two H₂O in an oxide). Restraints kept it within 21 Å, the anions apart, and each hydrogen on an anion near its face. That potential, with D3's dispersion, laid the sheet on the film and set the stack's height. Then r²SCAN+rVV10 relaxed its atoms for up to about eight steps at Γ, and r²SCAN at one other k-point lined up the sheet and the film's middle by the potentials at their atoms. The insulator's edges are medians over 6 cells of the glass alone, which PET-MAD quenched and r²SCAN relaxed. They are from PBE0 with 1/ε∞ of exact exchange, in one snapshot of PET-MAD's zero-point and 300 K vibrations. The sheet is cut from the 2H crystal, as r²SCAN+rVV10 relaxes that. Its edges are the free sheet's in HSE06, each moved as spin–orbit coupling moves r²SCAN's. The code is our DFT code, but for the crystal, the spin–orbit shifts and the glass's ε∞, which are VASP's.", "check_against_measurements": {"summary": "This method failed its check, against 20 barriers for holes by photoemission on MoS₂ and WS₂ of one or more layers. A change of insulator was 1.31 eV off (root mean square), where 0.5 was allowed and predicting no change gives 1.28. The values were 1.0 eV off, and the worst, one each of TiO₂ and ZnO, 2.5 eV. Three changes of channel on silica were 0.95 eV off, against 0.57. Six conduction edges by internal photoemission were from 0.4 eV too low to 1.4 eV too high. These figures are from before hydrogen was tethered to the anions in the melt. The channel's gap, which the barrier for electrons subtracts, is unchecked, as are the density, the permittivity and the bonds.", "properties": {}}, "caveats": ["The barriers rest on the dipoles of the film's faces, which the potential and the assumed amount of hydrogen set, and the standard errors leave that out. The potential feels no long-range field, and nothing keeps a film unpolarised. So a stack's barriers are for the film's middle, between faces whose own can differ by 2 eV. An insulator that is grown on a sheet may meet it quite differently, and its screening of the sheet's gap isn't included.", "A stack has a gap if r²SCAN gives it over 0.3 eV at its one k-point. The others are averaged in, and the mean is unsound if they are the majority.", "By our own rule, a cell is partly crystallised if its cations' strongest Bragg peak is over half a perfect crystal's. Glassy ones have 0.15 to 0.4 of it, and some lie between.", "The hybrid's gaps of these glasses can miss those of real films by about 2 eV either way. Silica's is 9.9 eV against a measured 8.9 (Afanas'ev and Stesmans, 2000).", "The quick quench leaves defects in some films, such as molecules of water, or silicon with under four anions."], "this_stack": {"electron_barrier_ev": -1.659, "hole_barrier_ev": 2.249, "r2scan_gap_at_one_k_point_ev": 0.947}, "mean_of_all_stacks": {"electron_barrier_ev": -1.745, "hole_barrier_ev": 2.335, "percent_with_a_gap": 100.0}, "partly_crystallised": false, "strongest_bragg_peak_of_the_cations": 0.254, "closest_pair_across_without_hydrogen": {"atoms": "Se–O", "angstrom": 3.03}, "hydrogens_on_no_anion": 0, "oxygens_with_two_or_more_hydrogens": 0, "quench_ps": 15.6, "structure_from_learned_potential": {"lattice_angstrom": [[11.424, 0.0, 0.0], [-5.712, 9.894, 0.0], [0.0, 0.0, 26.565]], "sites_fractional": [["W", 0.1718, 0.6701, 0.0582], ["Se", 0.8381, 0.3367, 0.9956], ["Se", 0.8382, 0.3381, 0.1205], ["W", 0.3379, 0.0038, 0.0574], ["Se", 0.0048, 0.6706, 0.9954], ["Se", 0.0049, 0.6712, 0.1194], ["W", 0.1714, 0.1707, 0.0577], ["Se", 0.8362, 0.8365, 0.9961], ["Se", 0.8378, 0.8359, 0.1214], ["W", 0.3372, 0.5026, 0.0584], ["Se", 0.0034, 0.169, 0.9955], ["Se", 0.006, 0.1706, 0.121], ["W", 0.5042, 0.8365, 0.0589], ["Se", 0.171, 0.503, 0.9956], ["Se", 0.1711, 0.5035, 0.1209], ["W", 0.5039, 0.3373, 0.0571], ["Se", 0.1708, 0.0034, 0.995], ["Se", 0.1718, 0.004, 0.1201], ["W", 0.6703, 0.6699, 0.0585], ["Se", 0.3369, 0.3372, 0.9947], ["Se", 0.3388, 0.3364, 0.1203], ["W", 0.8388, 0.0035, 0.0591], ["Se", 0.5037, 0.6697, 0.9963], ["Se", 0.5038, 0.6697, 0.1214], ["W", 0.6711, 0.171, 0.0583], ["Se", 0.3379, 0.8354, 0.996], ["Se", 0.3378, 0.838, 0.1205], ["W", 0.8369, 0.5036, 0.0577], ["Se", 0.5055, 0.1703, 0.9949], ["Se", 0.5027, 0.1712, 0.1198], ["W", 0.0042, 0.838, 0.0578], ["Se", 0.6715, 0.5049, 0.995], ["Se", 0.6693, 0.5022, 0.12], ["W", 0.0049, 0.3362, 0.0582], ["Se", 0.6723, 0.0042, 0.9973], ["Se", 0.6713, 0.0039, 0.1213], ["O", 0.3596, 0.125, 0.3174], ["O", 0.0376, 0.0497, 0.329], ["In", 0.8699, 0.3753, 0.477], ["O", 0.8566, 0.9972, 0.5966], ["In", 0.3681, 0.3342, 0.6892], ["O", 0.3118, 0.8212, 0.8062], ["O", 0.4629, 0.7107, 0.5163], ["O", 0.1839, 0.7013, 0.2179], ["O", 0.9834, 0.7525, 0.4252], ["O", 0.612, 0.1189, 0.3257], ["O", 0.0005, 0.6576, 0.8046], ["In", 0.1701, 0.5106, 0.6341], ["O", 0.4198, 0.0306, 0.627], ["O", 0.8331, 0.4624, 0.4112], ["O", 0.3705, 0.6096, 0.2982], ["In", 0.7543, 0.8983, 0.6607], ["In", 0.5949, 0.6867, 0.5705], ["O", 0.7319, 0.3881, 0.303], ["In", 0.0598, 0.2338, 0.497], ["O", 0.1049, 0.5189, 0.5591], ["In", 0.0499, 0.1136, 0.7609], ["O", 0.9192, 0.6524, 0.6332], ["O", 0.0219, 0.7823, 0.5239], ["O", 0.5202, 0.3944, 0.247], ["In", 0.6486, 0.1506, 0.8603], ["O", 0.4769, 0.5167, 0.7329], ["O", 0.4884, 0.9656, 0.899], ["In", 0.4752, 0.8196, 0.8426], ["O", 0.418, 0.2227, 0.5426], ["In", 0.7031, 0.0486, 0.2716], ["In", 0.2231, 0.1449, 0.3739], ["O", 0.1315, 0.4791, 0.8046], ["O", 0.0797, 0.9362, 0.6162], ["O", 0.402, 0.2724, 0.4191], ["O", 0.238, 0.7104, 0.4527], ["In", 0.5393, 0.235, 0.2776], ["In", 0.9906, 0.8287, 0.821], ["In", 0.7122, 0.5528, 0.284], ["O", 0.8251, 0.1654, 0.8899], ["In", 0.275, 0.0484, 0.5836], ["O", 0.637, 0.8241, 0.7258], ["O", 0.6422, 0.834, 0.8952], ["O", 0.3527, 0.3603, 0.8385], ["O", 0.2587, 0.0081, 0.4166], ["O", 0.8135, 0.2055, 0.4192], ["In", 0.6382, 0.3563, 0.5574], ["O", 0.8413, 0.5092, 0.5264], ["In", 0.9466, 0.9055, 0.551], ["In", 0.7783, 0.1424, 0.589], ["In", 0.8927, 0.9055, 0.2804], ["O", 0.3189, 0.6764, 0.7069], ["O", 0.8208, 0.8455, 0.8077], ["In", 0.2457, 0.559, 0.4956], ["In", 0.0059, 0.8182, 0.6847], ["O", 0.7478, 0.3706, 0.7125], ["In", 0.1692, 0.8442, 0.4655], ["O", 0.1443, 0.9988, 0.7862], ["In", 0.3406, 0.7566, 0.2638], ["O", 0.6224, 0.1512, 0.2256], ["In", 0.0272, 0.7101, 0.245], ["O", 0.7748, 0.9648, 0.4519], ["In", 0.4726, 0.4701, 0.4072], ["In", 0.48, 0.6582, 0.6795], ["O", 0.567, 0.4975, 0.5523], ["In", 0.4241, 0.8608, 0.5612], ["O", 0.7589, 0.9437, 0.3297], ["O", 0.5235, 0.7739, 0.3897], ["O", 0.7625, 0.7669, 0.5212], ["In", 0.8812, 0.0693, 0.3872], ["O", 0.0765, 0.1826, 0.4208], ["In", 0.9901, 0.6248, 0.3728], ["O", 0.0508, 0.5115, 0.6958], ["O", 0.823, 0.6659, 0.7292], ["O", 0.8746, 0.2156, 0.5205], ["O", 0.2485, 0.745, 0.607], ["O", 0.9268, 0.6905, 0.3113], ["O", 0.4734, 0.1447, 0.832], ["In", 0.3031, 0.471, 0.7849], ["O", 0.5515, 0.5386, 0.3352], ["In", 0.4916, 0.3182, 0.802], ["O", 0.0628, 0.4097, 0.4589], ["O", 0.6162, 0.0026, 0.5443], ["O", 0.5353, 0.8041, 0.62], ["In", 0.6173, 0.7722, 0.4571], ["O", 0.4682, 0.6487, 0.8158], ["In", 0.0539, 0.2148, 0.2825], ["In", 0.5838, 0.7456, 0.3176], ["In", 0.0282, 0.644, 0.5737], ["O", 0.3184, 0.9543, 0.5223], ["O", 0.6527, 0.9932, 0.8171], ["In", 0.3152, 0.6838, 0.3833], ["O", 0.3033, 0.822, 0.3329], ["In", 0.8972, 0.3104, 0.6922], ["O", 0.9823, 0.9204, 0.8905], ["In", 0.8182, 0.4978, 0.7788], ["O", 0.0111, 0.2857, 0.633], ["O", 0.2078, 0.3349, 0.2312], ["In", 0.6515, 0.6776, 0.778], ["In", 0.7792, 0.2969, 0.3594], ["In", 0.3317, 0.003, 0.774], ["O", 0.7185, 0.7309, 0.2648], ["O", 0.8889, 0.1884, 0.7536], ["In", 0.8233, 0.643, 0.4757], ["O", 0.4941, 0.0184, 0.7235], ["In", 0.6785, 0.0263, 0.7426], ["O", 0.7157, 0.2803, 0.6125], ["O", 0.7397, 0.0896, 0.6682], ["O", 0.886, 0.0749, 0.2413], ["O", 0.0482, 0.9043, 0.2336], ["O", 0.2483, 0.3888, 0.5207], ["O", 0.8364, 0.5721, 0.2154], ["In", 0.3478, 0.8572, 0.673], ["In", 0.4164, 0.0108, 0.3637], ["O", 0.1154, 0.55, 0.3553], ["O", 0.204, 0.3004, 0.7352], ["O", 0.3158, 0.5121, 0.4188], ["O", 0.5456, 0.3689, 0.6464], ["O", 0.6551, 0.5064, 0.8102], ["O", 0.499, 0.0253, 0.4335], ["In", 0.1172, 0.3783, 0.3859], ["O", 0.7932, 0.3353, 0.8236], ["In", 0.3831, 0.437, 0.282], ["O", 0.0959, 0.1045, 0.5421], ["In", 0.4337, 0.1472, 0.4706], ["O", 0.6759, 0.6857, 0.6434], ["In", 0.7312, 0.5354, 0.6662], ["In", 0.5633, 0.1981, 0.6733], ["O", 0.9622, 0.9883, 0.6954], ["In", 0.0556, 0.127, 0.6281], ["O", 0.3453, 0.4881, 0.6328], ["In", 0.3662, 0.3662, 0.571], ["O", 0.1826, 0.8358, 0.7166], ["O", 0.6484, 0.2561, 0.4919], ["O", 0.9435, 0.2569, 0.3348], ["O", 0.545, 0.8588, 0.2583], ["O", 0.2301, 0.3168, 0.3335], ["O", 0.0154, 0.1495, 0.8339], ["In", 0.8295, 0.9868, 0.8631], ["O", 0.2646, 0.2108, 0.6274], ["In", 0.1599, 0.6534, 0.7608], ["O", 0.4194, 0.2101, 0.7345], ["O", 0.6475, 0.6119, 0.4403], ["In", 0.955, 0.2962, 0.8268], ["In", 0.6764, 0.0768, 0.4729], ["H", 0.6665, 0.2018, 0.1957], ["H", 0.829, 0.4854, 0.2099], ["H", 0.1332, 0.971, 0.2483], ["H", 0.1907, 0.38, 0.2039], ["H", 0.0643, 0.0074, 0.8903], ["H", 0.4054, 0.4297, 0.8629], ["H", 0.4108, 0.9767, 0.8942], ["H", 0.6279, 0.8759, 0.9243]]}, "structure_after_r2scan": {"lattice_angstrom": [[11.424, 0.0, 0.0], [-5.712, 9.894, 0.0], [0.0, 0.0, 26.565]], "sites_fractional": [["W", 0.1707, 0.6829, 0.0579], ["Se", 0.8373, 0.3498, 0.9943], ["Se", 0.8381, 0.3507, 0.1202], ["W", 0.3377, 0.0158, 0.0571], ["Se", 0.0043, 0.6839, 0.9946], ["Se", 0.0038, 0.6836, 0.1195], ["W", 0.1711, 0.1837, 0.0572], ["Se", 0.8364, 0.8492, 0.9953], ["Se", 0.8371, 0.8491, 0.1212], ["W", 0.3366, 0.5154, 0.0579], ["Se", 0.0034, 0.1819, 0.9943], ["Se", 0.0053, 0.1833, 0.1207], ["W", 0.5034, 0.8492, 0.0582], ["Se", 0.1703, 0.516, 0.9948], ["Se", 0.1697, 0.5154, 0.1205], ["W", 0.5043, 0.3508, 0.0566], ["Se", 0.1708, 0.0162, 0.9946], ["Se", 0.1718, 0.0174, 0.1199], ["W", 0.67, 0.6828, 0.0579], ["Se", 0.3369, 0.3503, 0.9941], ["Se", 0.3386, 0.3493, 0.1201], ["W", 0.8385, 0.0164, 0.0583], ["Se", 0.5024, 0.6817, 0.9955], ["Se", 0.5031, 0.682, 0.1213], ["W", 0.6714, 0.1838, 0.0576], ["Se", 0.3366, 0.8476, 0.9951], ["Se", 0.3371, 0.8498, 0.1208], ["W", 0.8366, 0.5164, 0.0572], ["Se", 0.5049, 0.183, 0.9942], ["Se", 0.5031, 0.1842, 0.1195], ["W", 0.0036, 0.8505, 0.0576], ["Se", 0.6711, 0.5179, 0.994], ["Se", 0.6694, 0.5154, 0.1201], ["W", 0.0036, 0.3485, 0.0573], ["Se", 0.6717, 0.0165, 0.9962], ["Se", 0.6712, 0.0163, 0.1209], ["O", 0.3621, 0.1255, 0.3197], ["O", 0.0403, 0.0466, 0.3268], ["In", 0.8704, 0.3732, 0.4789], ["O", 0.8577, 0.9929, 0.5967], ["In", 0.3711, 0.3319, 0.6887], ["O", 0.3164, 0.8193, 0.806], ["O", 0.4625, 0.7056, 0.5166], ["O", 0.1814, 0.6984, 0.218], ["O", 0.9831, 0.7516, 0.4251], ["O", 0.6139, 0.1193, 0.3275], ["O", 0.0051, 0.6574, 0.8041], ["In", 0.1724, 0.5086, 0.6342], ["O", 0.4214, 0.029, 0.6277], ["O", 0.8347, 0.4647, 0.4141], ["O", 0.3668, 0.6107, 0.2994], ["In", 0.7591, 0.895, 0.6615], ["In", 0.5955, 0.6836, 0.5706], ["O", 0.7239, 0.3904, 0.3092], ["In", 0.0578, 0.2284, 0.4968], ["O", 0.1049, 0.515, 0.5591], ["In", 0.0542, 0.1124, 0.7611], ["O", 0.9226, 0.6499, 0.6343], ["O", 0.0218, 0.7778, 0.5238], ["O", 0.5147, 0.3908, 0.2483], ["In", 0.6527, 0.1494, 0.86], ["O", 0.4824, 0.5139, 0.7326], ["O", 0.4931, 0.9667, 0.8987], ["In", 0.4792, 0.8185, 0.8437], ["O", 0.4176, 0.2187, 0.543], ["In", 0.7055, 0.0514, 0.2724], ["In", 0.2214, 0.141, 0.3736], ["O", 0.1357, 0.4777, 0.8044], ["O", 0.0801, 0.9322, 0.6161], ["O", 0.3988, 0.2705, 0.4203], ["O", 0.2407, 0.7086, 0.4539], ["In", 0.5397, 0.2352, 0.2793], ["In", 0.9958, 0.828, 0.822], ["In", 0.7063, 0.551, 0.2828], ["O", 0.8296, 0.1654, 0.8897], ["In", 0.2762, 0.044, 0.5843], ["O", 0.6407, 0.821, 0.7262], ["O", 0.6464, 0.8332, 0.8952], ["O", 0.3529, 0.3541, 0.8367], ["O", 0.258, 0.0062, 0.4176], ["O", 0.8142, 0.2049, 0.4202], ["In", 0.6371, 0.3525, 0.5585], ["O", 0.8403, 0.5061, 0.5281], ["In", 0.947, 0.9008, 0.5508], ["In", 0.7768, 0.1357, 0.5896], ["In", 0.8914, 0.9007, 0.2797], ["O", 0.3219, 0.6716, 0.7073], ["O", 0.8256, 0.8444, 0.808], ["In", 0.2454, 0.5542, 0.4955], ["In", 0.0114, 0.8169, 0.6854], ["O", 0.7498, 0.3679, 0.7123], ["In", 0.169, 0.8405, 0.4654], ["O", 0.147, 0.9949, 0.7845], ["In", 0.3374, 0.7575, 0.2643], ["O", 0.6461, 0.1757, 0.2287], ["In", 0.0161, 0.696, 0.2415], ["O", 0.7738, 0.9624, 0.4523], ["In", 0.4704, 0.4678, 0.4066], ["In", 0.4839, 0.6553, 0.6797], ["O", 0.5661, 0.4941, 0.5519], ["In", 0.4228, 0.8546, 0.5603], ["O", 0.7589, 0.9403, 0.33], ["O", 0.5212, 0.7715, 0.3903], ["O", 0.7627, 0.7629, 0.5208], ["In", 0.8779, 0.0667, 0.3871], ["O", 0.0735, 0.177, 0.4204], ["In", 0.9847, 0.6245, 0.3712], ["O", 0.0527, 0.5089, 0.6961], ["O", 0.8261, 0.6647, 0.7293], ["O", 0.8735, 0.2109, 0.5214], ["O", 0.2497, 0.7412, 0.6076], ["O", 0.9231, 0.6908, 0.3093], ["O", 0.4779, 0.1429, 0.8306], ["In", 0.3082, 0.4712, 0.7845], ["O", 0.5488, 0.54, 0.3351], ["In", 0.4962, 0.3166, 0.8014], ["O", 0.0614, 0.4052, 0.4596], ["O", 0.6153, 0.9971, 0.5445], ["O", 0.5349, 0.8018, 0.6208], ["In", 0.6173, 0.7692, 0.4568], ["O", 0.4722, 0.6483, 0.8153], ["In", 0.0533, 0.2123, 0.2823], ["In", 0.5813, 0.7463, 0.3175], ["In", 0.0294, 0.6415, 0.5741], ["O", 0.3173, 0.9491, 0.5229], ["O", 0.6572, 0.9912, 0.8175], ["In", 0.3121, 0.6793, 0.3829], ["O", 0.3009, 0.8202, 0.3342], ["In", 0.8999, 0.3075, 0.6926], ["O", 0.9864, 0.9195, 0.8908], ["In", 0.8228, 0.4968, 0.7787], ["O", 0.0155, 0.2842, 0.6337], ["O", 0.205, 0.3405, 0.2317], ["In", 0.6558, 0.6764, 0.7789], ["In", 0.7798, 0.2977, 0.3612], ["In", 0.3355, 0.0004, 0.7737], ["O", 0.7127, 0.7291, 0.2638], ["O", 0.8928, 0.1864, 0.7539], ["In", 0.8215, 0.6357, 0.4751], ["O", 0.4982, 0.0156, 0.7235], ["In", 0.682, 0.0236, 0.7432], ["O", 0.716, 0.2749, 0.6125], ["O", 0.7438, 0.0864, 0.6686], ["O", 0.8852, 0.0717, 0.2417], ["O", 0.021, 0.8804, 0.2256], ["O", 0.2464, 0.3835, 0.5208], ["O", 0.8257, 0.5468, 0.217], ["In", 0.3551, 0.8543, 0.6727], ["In", 0.4176, 0.0085, 0.3646], ["O", 0.1092, 0.546, 0.3567], ["O", 0.2084, 0.2992, 0.7351], ["O", 0.3128, 0.5087, 0.419], ["O", 0.5493, 0.3674, 0.6455], ["O", 0.6595, 0.5049, 0.81], ["O", 0.4988, 0.0233, 0.4346], ["In", 0.114, 0.3744, 0.3861], ["O", 0.7976, 0.3338, 0.8226], ["In", 0.3794, 0.4376, 0.2823], ["O", 0.0955, 0.1005, 0.542], ["In", 0.4325, 0.1451, 0.4709], ["O", 0.6783, 0.6831, 0.643], ["In", 0.7341, 0.5334, 0.6667], ["In", 0.5654, 0.1955, 0.6738], ["O", 0.9665, 0.9868, 0.6956], ["In", 0.0571, 0.1243, 0.6281], ["O", 0.3478, 0.4858, 0.6326], ["In", 0.3656, 0.3622, 0.5706], ["O", 0.1888, 0.8335, 0.716], ["O", 0.6481, 0.2539, 0.4925], ["O", 0.9404, 0.2528, 0.3348], ["O", 0.5418, 0.8636, 0.2602], ["O", 0.2286, 0.3152, 0.3343], ["O", 0.0195, 0.1476, 0.8338], ["In", 0.8342, 0.9859, 0.8638], ["O", 0.2658, 0.2074, 0.6274], ["In", 0.164, 0.6521, 0.7609], ["O", 0.4232, 0.2081, 0.7336], ["O", 0.6469, 0.6085, 0.4397], ["In", 0.9598, 0.2948, 0.8272], ["In", 0.6761, 0.075, 0.4735], ["H", 0.6178, 0.1504, 0.1943], ["H", 0.8145, 0.457, 0.2166], ["H", 0.1116, 0.9569, 0.2255], ["H", 0.185, 0.3946, 0.2091], ["H", 0.0695, 0.0057, 0.8926], ["H", 0.3974, 0.4136, 0.8649], ["H", 0.4141, 0.9765, 0.8953], ["H", 0.6321, 0.873, 0.9251]]}, "definitions": "The barrier for holes is the channel's valence edge less the insulator's, and that for electrons is the insulator's conduction edge less the channel's. By our own rule, the glass's valence edge passes over one filled level for every 20 anions, which in oxides usually puts it 0.2 to 0.7 eV under the highest, and with nitrogen can put it further. Its conduction edge passes over up to as many empty levels that are spread over fewer than ten atoms.", "run_times": ["r²SCAN and HSE06 on the channel in our DFT code, 2 runs (3 to 12 atoms): 24 to 45 s each on 16 vCPUs (AMD EPYC, Intel Xeon).", "melt, quench and vibrations of the glass with PET-MAD, 6 runs (115 atoms): 1,498 to 3,510 s each on 4 vCPUs (AMD EPYC, Intel Xeon).", "r²SCAN relaxation of the glass in our DFT code, 6 runs (115 atoms): 99 to 531 s each on 16 vCPUs (AMD EPYC, Intel Xeon).", "levels of the glass in our DFT code, once with HSE06 and twice with dielectric-dependent PBE0, 6 runs (115 atoms): 359 to 813 s each on 16 vCPUs (AMD EPYC, Intel Xeon).", "melt and quench of the film with PET-MAD, 16 runs (152 atoms): 2,346 to 2,869 s each on 4 vCPUs (AMD EPYC).", "relaxation of the sheet on the film with PET-MAD and D3, 16 runs (188 atoms): 472 to 1,259 s each on 4 vCPUs (AMD EPYC).", "r²SCAN+rVV10 relaxation of the stack in our DFT code, 16 runs (188 atoms): 84 to 374 s each on 16 vCPUs (AMD EPYC, Intel Xeon)."]}